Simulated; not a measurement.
{"formula": "La3TaO7", "space_group": "P-1", "property": "infrared spectrum", "method": {"name": "r²SCAN, from the harmonic vibrations at Γ and the Born charges", "program": "dft", "known_error": "In our tests of r²SCAN on 200 measured infrared and Raman lines of 41 crystals, half of the frequencies were within 1.6% and nine in ten within 7%, soft ones worst, but no intensity was compared with a measurement."}, "notes": ["By symmetry, the optical modes are 30Ag, seen in Raman spectra alone; and 33Au, seen in infrared spectra alone.", "Only a few kinds of bond are examined in naming a mode's motion, so it may also stretch others.", "The lines are at their harmonic, transverse frequencies. Stability away from Γ wasn't calculated. Intensities are areas, averaged over directions and for a mole of the formula as it's written. A relative one has the largest as 100, and is null where symmetry forbids the line. Only the main shares of the kinetic energy are given.", "The values leave out spin–orbit coupling.", "The remaining notes are on the crystal's structure and ground state.", "In a wide-gap oxide of Ti, V, Nb, Ta, Mo or W, the gap in r²SCAN is typically 0 to 15% below the measured edge of absorption, by our tests."], "values": {"infrared_active_lines": 33, "strongest_line_cm-1": 201, "its_intensity_km_per_mol": 1862, "total_intensity_km_per_mol": 13249, "highest_polar_longitudinal_frequency_cm-1": 670, "lines": [{"frequency_cm-1": 56, "symmetry": "Au", "relative_intensity": 9, "raman_active": false, "kinetic_energy": "Ta 69%, La 28%"}, {"frequency_cm-1": 70, "symmetry": "Au", "relative_intensity": 4, "raman_active": false, "kinetic_energy": "La 64%, Ta 24%"}, {"frequency_cm-1": 77, "symmetry": "Ag", "relative_intensity": null, "raman_active": true, "kinetic_energy": "La 84%, O 16%"}, {"frequency_cm-1": 95, "symmetry": "Au", "relative_intensity": 0, "raman_active": false, "kinetic_energy": "La 73%, Ta 24%"}, {"frequency_cm-1": 101, "symmetry": "Au", "relative_intensity": 0, "raman_active": false, "kinetic_energy": "La 84%"}, {"frequency_cm-1": 109, "symmetry": "Ag", "relative_intensity": null, "raman_active": true, "kinetic_energy": "La 97%"}, {"frequency_cm-1": 111, "symmetry": "Au", "relative_intensity": 5, "raman_active": false, "kinetic_energy": "La 70%, Ta 22%"}, {"frequency_cm-1": 111, "symmetry": "Ag", "relative_intensity": null, "raman_active": true, "kinetic_energy": "La 97%"}, {"frequency_cm-1": 117, "symmetry": "Ag", "relative_intensity": null, "raman_active": true, "kinetic_energy": "La 98%"}, {"frequency_cm-1": 124, "symmetry": "Ag", "relative_intensity": null, "raman_active": true, "kinetic_energy": "La 61%, O 39%"}, {"frequency_cm-1": 124, "symmetry": "Au", "relative_intensity": 13, "raman_active": false, "kinetic_energy": "La 51%, Ta 28%, O 21%"}, {"frequency_cm-1": 128, "symmetry": "Ag", "relative_intensity": null, "raman_active": true, "kinetic_energy": "La 69%, O 31%"}, {"frequency_cm-1": 140, "symmetry": "Au", "relative_intensity": 2, "raman_active": false, "kinetic_energy": "Ta 51%, La 33%, O 16%"}, {"frequency_cm-1": 149, "symmetry": "Ag", "relative_intensity": null, "raman_active": true, "kinetic_energy": "La 82%, O 18%"}, {"frequency_cm-1": 158, "symmetry": "Au", "relative_intensity": 18, "raman_active": false, "kinetic_energy": "O 34%, Ta 34%, La 32%"}, {"frequency_cm-1": 160, "symmetry": "Au", "relative_intensity": 27, "raman_active": false, "kinetic_energy": "La 52%, Ta 27%, O 22%"}, {"frequency_cm-1": 173, "symmetry": "Au", "relative_intensity": 14, "raman_active": false, "kinetic_energy": "La 72%"}, {"frequency_cm-1": 177, "symmetry": "Au", "relative_intensity": 32, "raman_active": false, "kinetic_energy": "La 64%, O 20%, Ta 16%"}, {"frequency_cm-1": 183, "symmetry": "Ag", "relative_intensity": null, "raman_active": true, "kinetic_energy": "O 51%, La 49%"}, {"frequency_cm-1": 186, "symmetry": "Ag", "relative_intensity": null, "raman_active": true, "kinetic_energy": "La 91%"}, {"frequency_cm-1": 190, "symmetry": "Au", "relative_intensity": 12, "raman_active": false, "kinetic_energy": "Ta 53%, O 41%"}, {"frequency_cm-1": 199, "symmetry": "Ag", "relative_intensity": null, "raman_active": true, "kinetic_energy": "La 55%, O 45%"}, {"frequency_cm-1": 201, "symmetry": "Au", "relative_intensity": 100, "raman_active": false, "kinetic_energy": "O 72%, La 19%"}, {"frequency_cm-1": 209, "symmetry": "Ag", "relative_intensity": null, "raman_active": true, "kinetic_energy": "La 60%, O 40%"}, {"frequency_cm-1": 220, "symmetry": "Ag", "relative_intensity": null, "raman_active": true, "kinetic_energy": "O 72%, La 28%"}, {"frequency_cm-1": 225, "symmetry": "Au", "relative_intensity": 8, "raman_active": false, "kinetic_energy": "O 81%"}, {"frequency_cm-1": 239, "symmetry": "Ag", "relative_intensity": null, "raman_active": true, "kinetic_energy": "O 92%"}, {"frequency_cm-1": 256, "symmetry": "Au", "relative_intensity": 38, "raman_active": false, "kinetic_energy": "O 75%"}, {"frequency_cm-1": 261, "symmetry": "Au", "relative_intensity": 34, "raman_active": false, "kinetic_energy": "O 75%, Ta 15%"}, {"frequency_cm-1": 269, "symmetry": "Au", "relative_intensity": 37, "raman_active": false, "kinetic_energy": "O 84%"}, {"frequency_cm-1": 278, "symmetry": "Au", "relative_intensity": 63, "raman_active": false, "kinetic_energy": "O 83%"}, {"frequency_cm-1": 285, "symmetry": "Au", "relative_intensity": 62, "raman_active": false, "kinetic_energy": "O 77%"}, {"frequency_cm-1": 288, "symmetry": "Ag", "relative_intensity": null, "raman_active": true, "kinetic_energy": "O 97%"}, {"frequency_cm-1": 293, "symmetry": "Au", "relative_intensity": 30, "raman_active": false, "kinetic_energy": "O 84%"}, {"frequency_cm-1": 295, "symmetry": "Ag", "relative_intensity": null, "raman_active": true, "kinetic_energy": "O 98%"}, {"frequency_cm-1": 308, "symmetry": "Au", "relative_intensity": 10, "raman_active": false, "kinetic_energy": "O 94%"}, {"frequency_cm-1": 316, "symmetry": "Au", "relative_intensity": 51, "raman_active": false, "kinetic_energy": "O 80%"}, {"frequency_cm-1": 321, "symmetry": "Au", "relative_intensity": 19, "raman_active": false, "kinetic_energy": "O 89%"}, {"frequency_cm-1": 322, "symmetry": "Ag", "relative_intensity": null, "raman_active": true, "kinetic_energy": "O 97%"}, {"frequency_cm-1": 326, "symmetry": "Ag", "relative_intensity": null, "raman_active": true, "kinetic_energy": "O 94%"}, {"frequency_cm-1": 351, "symmetry": "Au", "relative_intensity": 9, "raman_active": false, "kinetic_energy": "O 89%"}, {"frequency_cm-1": 356, "symmetry": "Ag", "relative_intensity": null, "raman_active": true, "kinetic_energy": "O 99%"}, {"frequency_cm-1": 375, "symmetry": "Au", "relative_intensity": 7, "raman_active": false, "kinetic_energy": "O 94%"}, {"frequency_cm-1": 380, "symmetry": "Ag", "relative_intensity": null, "raman_active": true, "kinetic_energy": "O 100%"}, {"frequency_cm-1": 387, "symmetry": "Ag", "relative_intensity": null, "raman_active": true, "kinetic_energy": "O 99%"}, {"frequency_cm-1": 388, "symmetry": "Au", "relative_intensity": 22, "raman_active": false, "kinetic_energy": "O 95%"}, {"frequency_cm-1": 399, "symmetry": "Ag", "relative_intensity": null, "raman_active": true, "kinetic_energy": "O 100%"}, {"frequency_cm-1": 404, "symmetry": "Ag", "relative_intensity": null, "raman_active": true, "kinetic_energy": "O 99%"}, {"frequency_cm-1": 420, "symmetry": "Au", "relative_intensity": 8, "raman_active": false, "kinetic_energy": "O 93%", "motion": "stretches Ta–O"}, {"frequency_cm-1": 435, "symmetry": "Ag", "relative_intensity": null, "raman_active": true, "kinetic_energy": "O 99%"}, {"frequency_cm-1": 454, "symmetry": "Au", "relative_intensity": 12, "raman_active": false, "kinetic_energy": "O 96%"}, {"frequency_cm-1": 470, "symmetry": "Au", "relative_intensity": 6, "raman_active": false, "kinetic_energy": "O 99%", "motion": "stretches Ta–O"}, {"frequency_cm-1": 472, "symmetry": "Ag", "relative_intensity": null, "raman_active": true, "kinetic_energy": "O 100%"}, {"frequency_cm-1": 496, "symmetry": "Ag", "relative_intensity": null, "raman_active": true, "kinetic_energy": "O 100%", "motion": "stretches Ta–O"}, {"frequency_cm-1": 509, "symmetry": "Au", "relative_intensity": 8, "raman_active": false, "kinetic_energy": "O 96%"}, {"frequency_cm-1": 510, "symmetry": "Ag", "relative_intensity": null, "raman_active": true, "kinetic_energy": "O 98%"}, {"frequency_cm-1": 519, "symmetry": "Au", "relative_intensity": 9, "raman_active": false, "kinetic_energy": "O 97%"}, {"frequency_cm-1": 557, "symmetry": "Au", "relative_intensity": 15, "raman_active": false, "kinetic_energy": "O 98%"}, {"frequency_cm-1": 559, "symmetry": "Au", "relative_intensity": 26, "raman_active": false, "kinetic_energy": "O 100%", "motion": "stretches Ta–O"}, {"frequency_cm-1": 588, "symmetry": "Ag", "relative_intensity": null, "raman_active": true, "kinetic_energy": "O 100%", "motion": "stretches Ta–O"}, {"frequency_cm-1": 599, "symmetry": "Ag", "relative_intensity": null, "raman_active": true, "kinetic_energy": "O 100%", "motion": "stretches Ta–O"}, {"frequency_cm-1": 714, "symmetry": "Ag", "relative_intensity": null, "raman_active": true, "kinetic_energy": "O 100%", "motion": "stretches Ta–O"}, {"frequency_cm-1": 832, "symmetry": "Ag", "relative_intensity": null, "raman_active": true, "kinetic_energy": "O 100%", "motion": "stretches Ta–O"}]}, "structure": {"cell": {"a": 6.676, "b": 6.736, "c": 7.867, "alpha": 73.07, "beta": 89.94, "gamma": 83.23}, "sites": [["La", "2i", 0.2541, 0.4673, 0.3861], ["La", "2i", 0.2564, 0.4738, 0.8802], ["La", "2i", 0.4563, 0.9923, 0.2507], ["Ta", "1a", 0, 0, 0], ["Ta", "1b", 0, 0, 0.5], ["O", "2i", 0.0602, 0.9839, 0.2545], ["O", "2i", 0.0785, 0.6875, 0.0667], ["O", "2i", 0.079, 0.6864, 0.5893], ["O", "2i", 0.2804, 0.0662, 0.9556], ["O", "2i", 0.2797, 0.068, 0.5109], ["O", "2i", 0.4377, 0.3534, 0.1622], ["O", "2i", 0.4496, 0.3666, 0.6586]], "relaxed_in": "r²SCAN", "starting_structure": "a guess, made by putting other elements into another crystal's structure, and relaxing or resizing it with learned potentials"}, "ground_state": {"method": "r²SCAN", "program": "dft", "energy_above_hull_meV_per_atom": 9, "magnetic_order": "none"}, "notes_on_the_results": {"notes": ["The Born charges, as means over directions and each element's atoms, are 4.16 for La, 7.09 for Ta and −2.80 for O. A line's dipole needn't follow from the mean Born charges, since their principal values run from −5.64 to −1.35 for O.", "The remaining notes are on the crystal's structure and ground state.", "The crystal lies 9 meV per atom above another structure of this formula, one from the Materials Project in space group Cmcm."]}, "run_times": {"this_property": ["r²SCAN DFPT Γ-point phonons, permittivity and Born charges with their ground state (22 atoms, 36 k-points, further k-points of its own for the field's response): 67 s on 16 vCPUs (AMD EPYC)."]}}